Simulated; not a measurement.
{"formula": "Nb3Au2", "space_group": "I4/mmm", "property": "lattice thermal conductivity", "of": {"temperature_K": 600}, "method": {"name": "the phonons' Boltzmann equation with three-phonon, four-phonon and isotope scattering but none by electrons, and wave-like tunnelling between branches, on forces from r²SCAN", "program": "The DFT code, phono3py 4.13 and FourPhonon 1.3, with our own scripts for the force constants", "known_error": "In our test on six metals, against the lattice's part in published calculations that have the electrons' scattering, three came within 15% and three were about 2 to 4 times too high, and four carbides and nitrides that we checked for their high values were 4 to 9 times too high."}, "notes": ["The conductivity is a mean over directions, for the perfect lattice as it is at 0 K, whether or not that survives to this temperature.", "The force constants were fitted to the forces in 102 randomly displaced supercells, without the long-range forces of Born charges, which need a gap.", "In r²SCAN the crystal has no gap, or one of under 0.1 eV. Heat that electrons carry, which is most of a good metal's, is left out, and so is their scattering of phonons. In our test, InAs, InSb and black phosphorus, whose calculated gaps are under 0.1 eV, came within 13% of their measured conductivities. Cu, TiC and θ-TaN came within 15% of the lattice's part in published calculations that have that scattering, but W was 4 times as high. Al was about 2 to 3.5 times as high as published even without it.", "The strongest bonds set the cubic forces' share, which says little of a loosely held atom.", "The carriers' medians are weighted by the heat that each mode carries, and that of the free path needn't be the product of the other two. These medians follow whichever modes still carry the heat, so more scattering can raise them.", "Branches are counted from the lowest at each wavevector.", "The phonons' mesh has 3,610 wavevectors, and a listed mode's share of the heat is that of all its equivalent wavevectors together. The modes nearest Γ also stand for the longer waves that the mesh misses, so their shares, and those of the lowest frequencies, depend on the mesh.", "Tunnelling between branches is in the conductivity, and is left out of the shares of the heat and of the medians. Tunnelling isn't calculated again for any figure in grains, with one isotope or without four-phonon scattering.", "The grains' walls are taken to scatter every phonon.", "The heat capacity and the diffusivity too are the vibrations' alone.", "The supercells' electrons are smeared by 0.2 eV, which weakens any anomaly that comes from the Fermi surface.", "Wavevectors q are in the reciprocal axes of the conventional cell.", "The values leave out spin–orbit coupling."], "structure": {"cell": {"a": 3.403, "c": 15.275}, "sites": [["Nb", "2a", 0, 0, 0], ["Nb", "4e", 0, 0, 0.3999], ["Au", "4e", 0, 0, 0.1995]], "relaxed_in": "r²SCAN", "starting_structure": "a measured one from the Crystallography Open Database"}, "values": {"conductivity_W_per_m_K": 2.9, "conductivity_by_axis_W_per_m_K": {"a": 3.4, "b": 3.4, "c": 1.9}, "isotopically_pure_conductivity_W_per_m_K": 2.9, "conductivity_in_100_nm_grains_W_per_m_K": 2.1, "lattice_thermal_diffusivity_mm2_per_s": 1.2, "isochoric_heat_capacity_MJ_per_m3_K": 2.32, "heat_carriers": {"median_free_path_nm": 12, "median_speed_km_per_s": 1.9, "median_lifetime_ps": 6.8, "percent_of_heat_capacity_that_carries_half_the_heat": 1.7}, "frequency_below_which_heat_is_carried_cm-1": {"50%": 51, "90%": 160}, "percent_of_heat_by_frequency_cm-1": {"0 to 20": 12, "20 to 40": 28, "40 to 60": 19, "60 to 80": 11, "80 to 100": 6, "100 to 120": 5, "120 to 140": 4, "140 to 160": 6, "160 to 180": 6, "over 180": 4}, "percent_of_heat_by_branch": {"1": 27, "2": 17, "3": 26, "4": 3, "5": 4, "6": 2, "7 to 15": 20}, "modes_that_carry_the_most_heat": [{"branch": 3, "at": "q = (1/19, 0, 0)", "equivalent_wavevectors": 4, "frequency_cm-1": 23, "speed_km_per_s": 4.2, "lifetime_ps": 95, "percent_of_heat": 6.3}, {"branch": 3, "at": "q = (0, 0, 1/5)", "equivalent_wavevectors": 2, "frequency_cm-1": 21, "speed_km_per_s": 4.7, "lifetime_ps": 110, "percent_of_heat": 3.5}, {"branch": 3, "at": "q = (1/19, 0, 1/5)", "equivalent_wavevectors": 8, "frequency_cm-1": 30, "speed_km_per_s": 4.3, "lifetime_ps": 28, "percent_of_heat": 3.0}, {"branch": 1, "at": "q = (1/19, 0, 1/5)", "equivalent_wavevectors": 8, "frequency_cm-1": 15, "speed_km_per_s": 2.1, "lifetime_ps": 110, "percent_of_heat": 2.8}, {"branch": 1, "at": "q = (1/19, 1/19, 0)", "equivalent_wavevectors": 4, "frequency_cm-1": 13, "speed_km_per_s": 1.7, "lifetime_ps": 290, "percent_of_heat": 2.5}, {"branch": 1, "at": "q = (1/19, 0, 0)", "equivalent_wavevectors": 4, "frequency_cm-1": 12, "speed_km_per_s": 2.2, "lifetime_ps": 72, "percent_of_heat": 1.3}, {"branch": 3, "at": "q = (1/19, 1/19, 1/5)", "equivalent_wavevectors": 8, "frequency_cm-1": 39, "speed_km_per_s": 4.3, "lifetime_ps": 13, "percent_of_heat": 1.2}, {"branch": 1, "at": "q = (1/19, 1/19, 1/5)", "equivalent_wavevectors": 8, "frequency_cm-1": 15, "speed_km_per_s": 1.8, "lifetime_ps": 67, "percent_of_heat": 1.2}], "heat_capacity_weighted_anharmonic_linewidth_percent_of_frequency": 2.0, "cubic_forces_at_classical_thermal_displacements_percent_of_harmonic": 19, "four_phonon_percent_of_heat_carrying_phonons_scattering": 12, "tunnelling_percent_of_conductivity": 4}, "ground_state": {"method": "r²SCAN", "program": "dft", "energy_above_hull_meV_per_atom": 0, "magnetic_order": "none"}, "notes_on_the_results": {"notes": ["The conductivity would be 15% higher without four-phonon scattering, and unchanged in the relaxation-time approximation.", "Our own correction for the longest sound waves, which phono3py's mesh samples poorly, gives 10% of the conductivity.", "A separate calculation of its harmonic spectrum, by frozen waves, found no imaginary mode at its own wavevectors."]}, "run_times": {"this_property": ["Drawing of randomly displaced supercells: 1 s on 4 vCPUs (AMD EPYC).", "r²SCAN single point, 106 runs: from 8 s (20 atoms, 48 k-points) to 1.8 min (30 atoms, 80 k-points) on 16 vCPUs (AMD EPYC), summing to 30 min.", "phono3py and FourPhonon, phonon Boltzmann transport with three-phonon scattering and randomly sampled four-phonon processes, after a fit of force constants to given forces (5 atoms, 3,610 three-phonon q-points): 3.8 min on 16 vCPUs (AMD EPYC).", "Together these used 9.0 vCPU-hours."]}}